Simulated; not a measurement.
{"formula": "ZrB12", "space_group": "Fm-3m", "property": "relaxed structure and ground state", "method": {"name": "r²SCAN+D4", "program": "dft", "in_general": "The crystal is relaxed with density functional theory in a plane-wave PAW code, using r²SCAN+D4, with spin. That is r²SCAN, a meta-GGA functional, with the D4 correction for dispersion forces. DFT starts from a learned potential's guess (PET-MAD or PET-OMat) where that lies near the starting structure, and from the starting structure too where the guess goes far. A few collinear magnetic orders are tried wherever a moment survives, and the relaxation keeps the starting symmetry unless such an order lowers it. All this is at 0 K, for perfectly ordered crystals, without zero-point energy, spin–orbit coupling or a Hubbard U. D4 adds an attraction between pairs of atoms, whose strength goes by their elements, their numbers of neighbours and their estimated charges, and a term for triples. For many elements the pairs' strength can change abruptly with the number of neighbours, which put steps of up to 40 meV per atom in the energies of their measured crystals as we scaled the cells. Such steps turned up with Be, Na, Mg, K, Ca, Cr, Mn, Fe, Co, Ni, Rb, Sr, Tc, Ru, Pd, In, Sn, Cs, Ba, Eu, Re, Os, Tl and Pb, though seldom with some of them. Smaller ones, of up to about 7 meV per atom, also turned up with some of the other elements, most often Mo and W."}, "values": {"volume_Å3_per_atom": 7.71, "density_g_per_cm3": 3.66, "formation_energy_eV_per_atom": -0.236, "band_gap_eV": 0.0, "magnetic_order": "none"}, "structure": {"cell": {"a": 7.374}, "sites": [["Zr", "4a", 0, 0, 0], ["B", "48i", 0.5, 0.1696, 0.1696]], "relaxed_in": "r²SCAN+D4", "starting_structure": "a measured one from the Crystallography Open Database", "before_relaxation": {"space_group": "Fm-3m", "cell": {"a": 7.408}, "sites": [["Zr", "4a", 0, 0, 0], ["B", "48i", 0.5, 0.1698, 0.1698]]}}, "measured": ["Measured at 293 K: a = 7.408 Å (Zeitschrift für Kristallographie - New Crystal Structures 217, 301, 2002; COD 8100741). The relaxed volume is 1.4% smaller. In the measured cell, the relaxed fractional coordinates put every atom within 0.01 Å of its measured place."], "notes_on_the_results": {"notes": ["Relaxed ZrB₁₂: space group Fm-3m, 13 atoms in the primitive cell, 7.71 Å³ per atom, 3.66 g/cm³", "Neighbours: Zr has 24 B at 2.74 Å. B has 5 B (1 at 1.68 and 4 at 1.77 Å) and 2 Zr at 2.74 Å.", "Formation energy: −0.236 eV per atom, from ω-Zr (space group P6/mmm; r²SCAN+D4 puts this form 13 meV per atom lower than hcp Zr) and α-rhombohedral B (space group R-3m).", "Magnetism: no moments survive from a start with parallel spins.", "Band gap (r²SCAN+D4): none, so it is a metal. The density of states at the Fermi level, averaged over about 0.1 eV, is 0.10 per eV per atom."]}, "run_times": {"this_calculation": ["r²SCAN+D4 single point, 4 runs (13 atoms): from 4 s (7×7×7 k-mesh, light settings) to 5 s (7×7×7 k-mesh, spin-polarised, light settings) on 4 vCPUs (AMD EPYC), summing to 19 s.", "r²SCAN+D4 relaxation (13 atoms, 7×7×7 k-mesh, 5 steps): 6 s on 4 vCPUs (AMD EPYC).", "r²SCAN+D4 single point with band energies (13 atoms, 432 k-points, bands at 96 k-points): 8 s on 4 vCPUs (AMD EPYC).", "Together these used 2.2 vCPU-minutes."]}}